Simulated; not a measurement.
{"formula": "Ba2La2Bi2P", "space_group": "I4/mmm", "property": "optical response and colour of a metal", "method": {"name": "r²SCAN+rVV10", "program": "dft", "known_error": "In our tests on 21 metals, its reflectance near 633 nm missed the measured one by 4 percentage points in the median, but by 19 to 28 in copper, TiN and AuAl₂, and in an earlier test by 38 in VN."}, "notes": ["The spectrum is that of independent particles, without local fields or spin–orbit coupling. The free electrons' damping isn't calculated, but taken as 0.1 eV. The transitions between bands are smeared by 0.1 eV, and their lifetimes, which would smooth peaks and dips, are left out.", "A reflectance is a flat surface's at normal incidence, and the colour is that of its mirror reflection in daylight. They and ε are means over polarisations. The film is free-standing and has that mean ε, and the sunlight is AM1.5G. The sphere is far smaller than the wavelength, and a value for a range is a mean over photon energy. The dip is the lowest clear local minimum from 390 to 750 nm, and its place is only rough.", "r²SCAN+rVV10 misplaces the f levels of La, so the transitions from or to them are unreliable.", "The lowest plasmon is taken as the first energy at which ε₁ rises through zero with an ε₂ under 2, or under 5 if that zero is sharp. The strongest peak of energy loss can lie far higher. Over 8 eV ε₁ often grazes zero, so the plasmon can be many eV wide, and another zero could have counted. Its energy hasn't been tested against measurement."], "values": {"unscreened_plasma_energy_of_free_electrons_eV": 2.0, "least_unscreened_plasma_energy_over_polarisations_eV": 1.13, "polarisation_of_plasmon_and_onset": "across c", "lowest_plasmon_eV": 9.93, "interband_onset_eV": null, "reflectance_percent": {"450 nm": 36, "550 nm": 39, "633 nm": 36, "650 nm": 35}, "permittivity_at_633_nm": {"ε1": 11, "ε2": 8.9}, "dip_in_reflectance": {"wavelength_nm": 430, "reflectance_percent": 35}, "interband_ε2": {"0.5 eV": 12, "0.75 eV": 5.3, "1 eV": 3.6, "1.25 eV": 4.4, "1.5 eV": 5.8, "2 eV": 9.1, "3 eV": 9.6, "5 eV": 5.8}, "colour_CIELAB": {"L*": 68, "a*": -4, "b*": 2, "C*": 4}, "sunlight_absorbed_by_an_opaque_piece_percent": 65, "daylight_through_a_10_nm_film_percent": 36, "width_of_hyperbolic_range_eV": 0.0, "absorption_of_a_small_sphere_in_water_um2_per_um3": {"400 to 700 nm": 13, "700 to 1350 nm": 4.4}, "mean_interband_ε2_from_800_to_2500_nm": 5.3}, "structure": {"cell": {"a": 5.548, "c": 18.037}, "sites": [["Ba", "4e", 0, 0, 0.1755], ["La", "4c", 0, 0.5, 0], ["Bi", "4e", 0, 0, 0.3741], ["P", "2a", 0, 0, 0]], "relaxed_in": "r²SCAN+rVV10", "starting_structure": "a calculated one from the Alexandria database"}, "ground_state": {"method": "r²SCAN+rVV10", "program": "dft", "energy_above_hull_meV_per_atom": 121, "magnetic_order": "none"}, "notes_on_the_results": {"notes": ["The free electrons' plasma energy is 2.00 eV (2.3 across c and 1.1 along c). The plasmon is given for light polarised across c, where the crystal conducts best. That polarisation's ε₁ first rises through zero at 0.83 eV, but with an ε₂ of 5.5 that is too damped to count as a plasmon. The lowest zero that is sharp, or has little loss, is the plasmon at 9.93 eV. By axis, the lowest plasmons are: none under 8 eV (a zero at 0.83 eV is too damped) across c and 7.43 eV (a zero at 0.26 eV is too damped) along c.", "Up to 8 eV, the mean ε₂ of the transitions between bands has local peaks of 13 at 2.4 eV and 11 at 3.7 eV. For light polarised across c, the ε₂ of the transitions between bands is already over 1 at 0.3 eV, the lowest energy that is looked at, so no onset is given. A clear window, in which it stays under 1 just above the plasmon, is looked for only where the plasmon lies under 5 eV.", "At 633 nm, depending on the polarisation, it reflects 34% across c and 39% along c, a contrast of 5 points.", "Between 0.5 and 5 eV, a small sphere of it in water absorbs with its most prominent peak at 0.79 eV, where its cross-section for each volume is 9.3 μm² per μm³ and ε is −1.5 + 6.1i for the polarisation that absorbs most. By 5 eV that cross-section has risen further, to 88. The sphere's plasmon needs ε₁ near −3.5 and a small ε₂.", "From 0.3 eV, the lowest energy that is looked at, to 0.82 eV, ε₁ is negative for one polarisation and positive for another, and that is the widest of several such stretches. But to count as hyperbolic it has to be larger in size than ε₂ in both, and no such range is 0.05 eV wide. Within that stretch it comes nearest at 0.60 eV, where ε is −9.2 + 12i across c and 4.0 + 5.4i along c."]}, "run_times": {"this_property": ["r²SCAN+rVV10 single point with independent-particle optics (7 atoms, 243 k-points, 147 bands, k·p interpolation between the k-points): 73 s on 4 vCPUs (AMD EPYC)."]}}